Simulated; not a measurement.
{"formula": "ScAg4In", "space_group": "F-43m", "property": "relaxed structure and formation energy", "method": {"name": "r²SCAN", "program": "dft", "known_error": "On alloys and other crystals with few anions or none in our tests, it missed measured formation enthalpies by 0.05 eV per atom and volumes by 1.5% on average. Its competing phases and elements may have used any of our builds. Put on one zero, their energies agreed within 0.13 meV per atom in nine of ten, but about one magnetic run in fifty ended in another state."}, "notes": ["A learned potential took the relaxation's first steps, and DFT finished it. No distortion of lower symmetry was looked for, except any that an order of spins or orbitals brings, so the crystal may be unstable against one.", "The hull is built from a list of measured and predicted phases of these elements, in the same method. Most of those were relaxed by a learned potential and then loosely by DFT, which in a few left the potential's cell as it was.", "In our tests the cohesive energies of 22 transition metals missed by 0.4 eV per atom on average, and a compound carries its elements' errors in proportion.", "The states at the Fermi level are averaged over about 0.1 eV.", "The formation energy is relative to hcp Sc (ferromagnetic in r²SCAN, unlike the real metal; the moments lower that metal by about 40 meV per Sc atom), fcc Ag and tetragonal In.", "Our list of phases has no other structure of this formula, so none was compared."], "values": {"formation_energy_eV_per_atom": -0.137, "energy_above_hull_meV_per_atom": 88, "cohesive_energy_eV_per_atom": 3.12, "band_gap_eV": 0.0, "states_at_fermi_level_per_eV_per_atom": 0.11, "unenhanced_sommerfeld_coefficient_mJ_per_K2_per_mol_of_atoms": 0.26, "density_g_per_cm3": 8.54, "volume_Å3_per_atom": 19.16, "magnetic_order": "none", "dimensions_of_bonding": 3, "is_polar": false, "nearest_neighbours_Å": {"Ag–Ag": 2.72, "Ag–In": 3.2, "Sc–Ag": 3.2}, "neighbours": {"Sc": "12 Ag at 3.20 Å and 4 In at 3.34 Å", "Ag": "6 Ag (3 at 2.72 and 3 at 2.73 Å), 3 Sc at 3.20 Å and 3 In at 3.20 Å [icosahedron]", "In": "12 Ag at 3.20 Å and 4 Sc at 3.34 Å"}, "lowest_mixture_of_other_formulas": [{"formula": "ScAg2In", "space_group": "Fm-3m", "share_of_atoms": 0.667, "formation_energy_eV_per_atom": -0.337, "structure_is_from": "the Materials Project"}, {"formula": "Ag", "share_of_atoms": 0.333}], "energy_above_that_mixture_meV_per_atom": 88}, "structure": {"cell": {"a": 7.719}, "sites": [["Sc", "4a", 0, 0, 0], ["Ag", "16e", 0.6253, 0.6253, 0.6253], ["In", "4c", 0.25, 0.25, 0.25]], "relaxed_in": "r²SCAN", "before_relaxation": {"source": "a calculated one from the Alexandria database", "space_group": "F-43m", "cell": {"a": 7.805}, "sites": [["Sc", "4a", 0, 0, 0], ["Ag", "16e", 0.6252, 0.6252, 0.6252], ["In", "4c", 0.25, 0.25, 0.25]]}}, "notes_on_the_results": {"notes": ["The relaxed crystal is itself among the listed phases, one built by analogy with a form of ScCu₄In.", "No lower state came from starting with parallel spins.", "It has no gap, as the valence and conduction bands overlap, by at least 0.33 eV."]}, "run_times": {"relaxation_and_ground_state": ["The learned potential PET-MAD, first guess at the structure, which DFT may not use (6 atoms): 13 s on 4 vCPUs (AMD EPYC).", "r²SCAN single point, 5 runs (6 atoms): from 4 s (7×7×7 k-mesh, light settings) to 10 s (7×7×7 k-mesh, spin-polarised, light settings) on 4 vCPUs, summing to 33 s.", "r²SCAN relaxation (6 atoms, 7×7×7 k-mesh, 4 steps): 11 s on 4 vCPUs (Intel Xeon).", "r²SCAN single point with band energies, 3 runs (6 atoms, 7×7×7 k-mesh): from 11 s (bands at 29 k-points) to 18 s (bands at 233 k-points) on 4 vCPUs, summing to 43 s.", "Together these used 6.7 vCPU-minutes."]}}